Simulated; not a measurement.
{"material": "amorphous Y₂O₃", "defect": "Si in place of Y", "method": "These results are calculated by density functional theory, in the hybrid HSE06 unless a key names another functional. The film is modelled by 6 periodic cells, with no surface, which were chosen from 12 for a low energy and a wide gap. First the learned potential PET-MAD-S 1.6 quenched them from the melt at about 600 K/ps, with springs to keep hot anions from pairing. r²SCAN then aged each by keeping whichever of over 100 local disturbances lowered it, and r²SCAN+rVV10 relaxed it to zero stress. Plain r²SCAN then relaxed its atoms once more. Each site is a random Y atom of a cell. The film only relaxes about the defect, and isn't melted or annealed with it, so an impurity that was there during growth may be bonded otherwise. Our plane-wave PAW DFT code relaxed each charge at fixed volume and spin, first in r²SCAN (500 eV) from distorted starts and from the neighbouring charges' structures, and then in HSE06 (450 eV) from the best of those, at the k-point (¼, ¼, ¼), with Γ too for the band edges. Spin–orbit coupling and zero-point motion are left out. Charged cells have Kumagai and Oba's correction, and vertical levels that of Gake et al., both in our own code, with the film's dielectric constants from perturbation theory in r²SCAN, at Γ in one to three of its cells.", "known_error": "In our tests, mostly on vacancies, H and main-group guests in oxides and nitrides, a site's thermodynamic level in HSE06 moved by 0.05 eV in VASP at the same structures (root mean square), by 0.2 in a cell four times as large, and by 0.2 with 60% more starts, which moved a mean of six sites by 0.1. Most hardly moved, and a few by 1 eV or more. Those starts moved HSE06's vertical levels by 0.4 eV, and formation energies in both HSE06 and r²SCAN by 0.2, apart from two sites in Si₃N₄. Where we compared them, HSE06's gaps of such cells lay from about 1.5 eV under measured ones (SiO₂ and AlN) to about 1 over (Nb₂O₅), so whether a level near an edge is in a real film's gap isn't settled.", "check_against_measurements": "In HSE06, eleven vertical levels in amorphous oxides were 0.9 eV from measured absorption, photoemission and detrapping energies (root mean square), which misses our bar of 0.6, though an absorption also has the attraction that these leave out. The error in a change was 1.2 eV, against 2.1 for predicting none. HSE06's thermodynamic levels in two silicate glasses failed against redox potentials in melts: under 80% of pairs were in order, and changes were worse than predicting none. A melt compensates each charge and these cells don't, and the errors follow the defect's charge, by about 1 eV for each unit.", "definitions": "A level is the Fermi level at which two relaxed charges are equal in energy, whatever barrier lies between them. A vertical level keeps the atoms of its first charge, and has no attraction between electron and hole. Each method's edges are its own highest filled and lowest empty levels of the same cell with nothing added. They can be tail states, and they and the film's own traps can lie on the miscoordinated atoms that a fast quench leaves. U is the level at which a charge gains an electron less that at which it loses one. It is given only at sites where every carrier is on or beside the defect, and the spin on the Si changes in both steps with no bond between anions made or broken, so its mean needn't be the difference of the mean levels. A carrier counts as spread if under about half of it lies in a sphere of 15 atoms' volume. So small a cell can't hold a shallow, hydrogen-like state. A state with no unpaired electron is spin-restricted. Each method has its own state of each charge, which is the lowest that it found, except that one with a spread carrier has to be 0.7 eV lower to count, and one with a carrier trapped elsewhere 0.5 eV. Charges that weren't tried can be lower, as the film itself can trap further carriers. A bond is any contact within 0.45 Å of the covalent radii's sum that no third atom bridges at over 80°. Formation energies have the Fermi level at the method's own valence edge, and exchange atoms with Si and hcp Y. They leave out what the glass itself gained, where undoing the defect shows a gain. If the Si held all the change, its formal valence would be the charge plus 3. An atom's spin or share is that in its Voronoi cell.", "charges_tried": ["+1", "0", "−1"], "site": "3 of 6", "place_angstrom": [6.3, 8.26, 10.08], "bonds_of_the_Y_that_was_there_in_r2scan": "O at 2.17, O at 2.25, O at 2.25, O at 2.31, O at 2.33, O at 2.53 Å", "the_host_cells_atoms_by_number_of_bonds_in_r2scan": {"O": {"3": 8, "4": 50, "5": 5}, "Y": {"5": 8, "6": 29, "7": 5}}, "structure_before_relaxing_made_from_the_r2scan_host": {"lattice_angstrom": [[11.461, 0.265, 0.094], [0.265, 11.883, 0.125], [0.094, 0.125, 11.383]], "positions_angstrom": {"O1": [6.71, 1.31, 3.44], "O2": [4.58, 6.41, 10.09], "O3": [4.72, 5.18, 1.33], "O4": [3.62, 2.58, 8.12], "O5": [1.41, 2.02, 0.9], "O6": [9.84, 6.15, 3.15], "O7": [6.94, 0.76, 10.71], "O8": [3.59, 11.79, 5.67], "O9": [6.37, 10.37, 5.08], "O10": [2.15, 11.18, 8.25], "O11": [0.48, 10.54, 5.51], "O12": [2.15, 4.86, 11.24], "O13": [4.15, 1.92, 2.2], "O14": [1.6, 4.61, 2.91], "O15": [4.21, 11.12, 2.87], "O16": [2.88, 2.6, 5.21], "O17": [5.67, 2.54, 5.7], "O18": [8.7, 9.06, 3.64], "O19": [7.42, 6.36, 9.62], "O20": [11.04, 9.71, 8.73], "O21": [11.28, 8.02, 6.42], "O22": [7.31, 3.06, 0.83], "O23": [10.63, 5.05, 0.71], "O24": [3.86, 7.91, 2.62], "O25": [1.41, 9.98, 10.68], "O26": [9.98, 2.4, 0.68], "O27": [8.78, 3.75, 6.61], "O28": [8.49, 0.6, 5.7], "O29": [8.32, 6.71, 6.5], "O30": [1.1, 4.23, 8.65], "O31": [-0.27, 1.74, 9.38], "O32": [0.36, 8.18, 3.08], "O33": [2.91, 9.12, 5.62], "O34": [4.68, 5.31, 4.42], "O35": [1.42, 7.47, 0.61], "O36": [7.16, 11.08, 1.8], "O37": [1.02, 0.93, 3.74], "O38": [6.87, 3.22, 9.31], "O39": [7.2, 8.75, 0.53], "O40": [5.21, 5.1, 7.82], "O41": [10.17, 2.69, 3.69], "O42": [10.24, 11.42, 3.48], "O43": [10.7, 6.84, 9.01], "O44": [4.76, 9.11, 8.6], "O45": [5.89, 11.78, 7.91], "O46": [9.0, 0.25, 9.08], "O47": [8.81, 9.64, 6.3], "O48": [10.35, 11.24, 0.39], "O49": [10.15, 7.96, 0.41], "O50": [6.57, 7.58, 3.22], "O51": [7.8, 4.4, 3.88], "O52": [0.31, 1.78, 6.39], "O53": [4.58, 9.03, 11.45], "O54": [4.51, 3.21, 10.85], "O55": [9.44, 4.22, 9.52], "O56": [1.48, 11.01, 1.97], "O57": [2.05, 7.65, 8.48], "O58": [11.37, 4.82, 5.98], "O59": [4.24, 12.1, 10.81], "O60": [2.87, 5.96, 6.44], "O61": [7.75, 5.72, 1.06], "O62": [5.25, 7.91, 6.1], "O63": [7.92, 9.5, 9.15], "Y64": [11.04, 1.03, 2.0], "Y65": [9.46, 8.31, 7.87], "Y66": [5.46, 9.4, 2.04], "Y67": [8.03, 11.24, 3.84], "Y68": [7.23, 8.31, 5.23], "Y69": [8.01, 11.31, 7.62], "Y70": [7.66, 2.53, 5.04], "Y71": [4.81, 10.2, 6.58], "Y72": [10.77, 3.45, 7.81], "Y73": [10.59, 9.27, 4.7], "Y74": [9.08, 3.98, 2.0], "Y75": [9.42, 5.37, 5.15], "Y76": [1.3, 9.39, 7.14], "Y77": [3.5, 6.97, 0.63], "Y78": [10.61, 0.78, 5.13], "Y79": [6.14, 5.49, 2.93], "Y80": [0.55, 7.94, 10.06], "Y81": [7.42, 4.87, 7.98], "Y82": [0.34, 3.37, 10.84], "Y83": [11.73, 9.68, 1.36], "Y84": [3.05, 3.69, 1.46], "Y85": [4.22, 4.07, 6.13], "Y86": [2.85, 0.4, 1.17], "Y87": [11.43, 11.69, 9.73], "Y88": [4.18, 7.09, 7.9], "Y89": [8.35, 10.78, 11.15], "Y90": [3.31, 4.37, 9.44], "Y91": [0.86, 6.01, 7.26], "Y92": [8.53, 7.68, 1.98], "Y93": [6.23, 4.71, 11.03], "Y94": [2.33, 1.22, 7.0], "Y95": [0.31, 6.13, 2.0], "Y96": [3.45, 10.3, 9.93], "Y97": [6.14, 1.29, 1.32], "Y98": [5.28, 1.55, 9.31], "Y99": [0.92, 3.1, 4.39], "Y100": [3.65, 7.23, 4.65], "Y101": [4.55, 1.22, 4.29], "Y102": [9.39, 6.13, 10.63], "Y103": [8.68, 2.21, 10.31], "Y104": [2.3, 10.75, 4.1], "Si105": [6.3, 8.26, 10.08]}}, "gap_in_hse06_ev": 5.29, "gap_in_r2scan_ev": 4.3, "levels": [{"charges": "+1/0", "above_valence_edge_in_hse06_ev": 4.51, "below_conduction_edge_in_hse06_ev": 0.78, "above_valence_edge_in_r2scan_ev": 3.66, "notes_on_hse06": ["Here a carrier lies mainly on the film's atoms beyond the defect's first neighbours at charge 0, in a trap that the film has anyway or that the defect made."]}, {"charges": "0/−1", "above_valence_edge_in_hse06_ev": 3.7, "below_conduction_edge_in_hse06_ev": 1.59, "above_valence_edge_in_r2scan_ev": 2.94, "notes_on_hse06": ["Here a carrier lies mainly on the film's atoms beyond the defect's first neighbours at charge 0, in a trap that the film has anyway or that the defect made."]}, {"charges": "+1/−1", "above_valence_edge_in_hse06_ev": 4.11, "below_conduction_edge_in_hse06_ev": 1.19, "above_valence_edge_in_r2scan_ev": 3.3}], "vertical_levels": [{"from_charge": "−1", "to_charge": "0", "above_valence_edge_in_hse06_ev": 1.66, "below_conduction_edge_in_hse06_ev": 3.64}], "states_in_hse06": [{"charge": "+1", "unpaired_electrons": 0, "lowest_of_the_charges_tried_at_fermi_levels": "below 4.11 eV", "formation_energy_in_r2scan_ev": 0.15, "correction_included_in_hse06_ev": -0.07, "bonds_of_the_added_Si": "O at 1.64, O at 1.64, O at 1.66, O at 1.67 Å", "unpaired_electrons_tried_in_either_method": [0], "starts": {"HSE06": 1, "r²SCAN": 10}, "largest_force_ev_per_angstrom": 0.028, "relaxed_positions_of_atoms_that_moved_over_0.15_angstrom": {"O2": [4.39, 5.95, 10.11], "O3": [4.67, 4.98, 1.38], "O5": [1.37, 1.89, 0.84], "O8": [3.68, 11.83, 5.51], "O9": [6.51, 10.43, 5.25], "O10": [2.83, 10.93, 7.96], "O12": [2.05, 4.7, 11.33], "O13": [4.09, 1.75, 2.15], "O15": [4.14, 10.94, 2.77], "O19": [7.49, 6.88, 9.45], "O21": [11.45, 8.01, 6.42], "O24": [4.08, 7.47, 2.68], "O25": [1.46, 10.11, 10.63], "O29": [8.46, 6.72, 6.45], "O31": [-0.48, 1.75, 9.43], "O33": [2.91, 9.17, 5.46], "O34": [4.76, 5.33, 4.57], "O36": [7.14, 10.9, 1.76], "O39": [7.02, 8.63, 0.02], "O40": [5.51, 5.15, 7.69], "O41": [10.1, 2.83, 3.84], "O43": [10.84, 6.89, 9.05], "O44": [5.47, 8.73, 9.15], "O53": [4.18, 8.98, 11.69], "O54": [4.47, 3.03, 10.89], "O55": [9.34, 4.35, 9.49], "O57": [2.32, 7.86, 8.59], "O59": [4.29, 11.95, 10.75], "O60": [2.99, 5.93, 6.67], "O62": [5.26, 8.03, 6.23], "Y65": [9.63, 8.28, 7.8], "Y66": [5.33, 9.28, 1.98], "Y77": [3.48, 6.82, 0.62], "Y79": [6.0, 5.64, 2.94], "Y80": [0.68, 8.04, 10.01], "Y81": [7.59, 4.91, 8.01], "Y84": [2.98, 3.54, 1.51], "Y86": [2.82, 0.24, 1.05], "Y87": [11.27, 11.7, 9.8], "Y88": [4.48, 6.98, 8.12], "Y90": [3.18, 4.19, 9.54], "Y93": [6.1, 4.58, 11.07], "Y96": [3.63, 10.09, 9.93], "Y100": [3.69, 7.2, 4.81], "Si105": [6.94, 8.41, 9.81]}}, {"charge": "0", "unpaired_electrons": 1, "carriers": "some trapped elsewhere in the film", "formation_energy_in_r2scan_ev": 3.81, "bonds_of_the_added_Si": "O at 1.61, O at 1.65, O at 1.66, O at 1.67 Å", "atoms_with_most_spin": [{"atom": "Y71", "spin": 0.24, "from_the_added_atom_angstrom": 4.4, "bonds": "O at 2.15, O at 2.19, O at 2.29, O at 2.29, O at 2.40, Y at 3.61 Å"}, {"atom": "Y96", "spin": 0.22, "from_the_added_atom_angstrom": 3.8, "bonds": "O at 2.14, O at 2.18, O at 2.27, O at 2.48, O at 2.57, Y at 3.61 Å"}, {"atom": "Y76", "spin": 0.12, "from_the_added_atom_angstrom": 6.2, "bonds": "O at 2.21, O at 2.26, O at 2.27, O at 2.31, O at 2.38, O at 2.38 Å"}], "other_minima": [{"uncorrected_energy_over_this_in_hse06_ev": 0.57, "unpaired_electrons": 1, "carriers": "on or beside the defect"}], "unpaired_electrons_tried_in_either_method": [1], "starts": {"HSE06": 3, "r²SCAN": 16}, "largest_force_ev_per_angstrom": 0.022, "relaxed_positions_of_atoms_that_moved_over_0.15_angstrom": {"O2": [4.39, 6.0, 10.12], "O3": [4.65, 5.02, 1.36], "O5": [1.37, 1.82, 0.8], "O10": [1.99, 11.35, 8.31], "O12": [2.03, 4.63, 11.28], "O13": [4.09, 1.76, 2.15], "O19": [7.56, 6.88, 9.47], "O21": [11.44, 8.06, 6.44], "O24": [4.11, 7.53, 2.67], "O29": [8.46, 6.71, 6.44], "O31": [-0.51, 1.78, 9.39], "O33": [2.91, 9.19, 5.45], "O36": [7.16, 10.92, 1.75], "O39": [7.14, 8.61, 0.08], "O40": [5.47, 5.21, 7.69], "O41": [10.04, 2.89, 3.87], "O44": [5.51, 8.66, 9.29], "O45": [5.88, 11.62, 7.96], "O50": [6.69, 7.69, 3.19], "O51": [7.66, 4.46, 3.81], "O53": [4.2, 9.14, 11.73], "O54": [4.49, 3.06, 10.87], "O55": [9.31, 4.34, 9.48], "O57": [2.18, 7.67, 8.58], "O60": [2.98, 5.96, 6.59], "Y65": [9.63, 8.26, 7.81], "Y76": [1.47, 9.46, 7.18], "Y79": [6.0, 5.65, 2.92], "Y81": [7.55, 4.95, 7.99], "Y84": [2.99, 3.55, 1.47], "Y86": [2.84, 0.21, 1.06], "Y88": [4.41, 7.08, 8.11], "Y90": [3.18, 4.24, 9.51], "Y93": [6.1, 4.59, 11.06], "Y96": [3.62, 10.15, 9.89], "Y100": [3.69, 7.22, 4.8], "Si105": [7.0, 8.39, 9.87]}}, {"charge": "−1", "unpaired_electrons": 0, "carriers": "on or beside the defect", "lowest_of_the_charges_tried_at_fermi_levels": "above 4.11 eV", "formation_energy_in_r2scan_ev": 6.75, "correction_included_in_hse06_ev": 0.23, "bonds_of_the_added_Si": "O at 1.72, O at 1.72, O at 1.73, Y at 3.19 Å", "unpaired_electrons_tried_in_either_method": [0, 2], "starts": {"HSE06": 1, "r²SCAN": 42}, "largest_force_ev_per_angstrom": 0.013, "relaxed_positions_of_atoms_that_moved_over_0.15_angstrom": {"O2": [4.63, 6.03, 10.16], "O3": [4.67, 5.05, 1.38], "O5": [1.36, 1.86, 0.82], "O9": [6.6, 10.43, 5.31], "O10": [1.92, 11.46, 8.33], "O12": [2.01, 4.69, 11.28], "O19": [7.82, 6.89, 9.35], "O20": [11.25, 9.61, 8.73], "O21": [11.55, 8.05, 6.48], "O24": [4.16, 7.58, 2.61], "O29": [8.52, 6.72, 6.4], "O30": [1.05, 4.04, 8.63], "O31": [-0.55, 1.73, 9.39], "O33": [2.91, 9.2, 5.36], "O36": [7.17, 10.9, 1.75], "O39": [7.26, 8.56, 0.02], "O40": [5.52, 5.26, 7.64], "O41": [10.05, 2.85, 3.84], "O43": [10.84, 6.78, 9.03], "O44": [3.57, 9.21, 8.09], "O45": [5.8, 11.63, 8.03], "O46": [8.94, 0.11, 9.05], "O47": [8.99, 9.6, 6.33], "O49": [10.29, 7.86, 0.44], "O50": [6.72, 7.72, 3.18], "O53": [4.31, 9.15, 11.59], "O57": [2.29, 6.82, 8.95], "O63": [8.05, 9.46, 9.08], "Y65": [9.65, 8.23, 7.87], "Y69": [7.95, 11.24, 7.48], "Y76": [1.51, 9.51, 7.15], "Y79": [6.05, 5.67, 2.9], "Y80": [0.75, 7.82, 10.05], "Y81": [7.58, 4.97, 8.0], "Y88": [4.46, 7.14, 8.18], "Y90": [3.14, 4.44, 9.5], "Y93": [6.11, 4.58, 11.08], "Si105": [6.96, 8.33, 9.76]}}]}